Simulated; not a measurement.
{"formula": "Y3CoO6", "space_group": "Cmc2_1", "property": "spontaneous polarisation and its reversal", "method": {"name": "r²SCAN+U (U = 2.3 eV on Co), with a search for a non-polar structure from which the Berry phase could be followed, at 0 K", "program": "The DFT code, with our own scripts for that search", "known_error": "The error of these figures isn't known, since our tests against measurement counted no such run."}, "notes": ["References were sought only in the crystal's primitive cell. An antipolar order that needs a larger cell wasn't tried, and could lie far lower, even below the crystal.", "The remaining notes are on the crystal's structure and ground state.", "In our tests on oxides, the gap in r²SCAN with a U missed measured ones by 0.5 eV on average, and was about as often too wide as too narrow.", "r²SCAN+U can choose the wrong magnetic order, or give one to a crystal that really has none."], "caution": "Some of these results are doubtful; see the notes after them.", "values": {"spontaneous_polarisation_μC_per_cm2": null, "switching_barrier_upper_bound_meV_per_atom": null, "polar_well_depth_upper_bound_meV_per_atom": null, "ideal_switching_field_upper_bound_MV_per_cm": null}, "structure": {"cell": {"a": 8.851, "b": 11.069, "c": 5.413}, "sites": [["Y", "4a", 0, 0.1025, 0], ["Y", "8b", 0.1964, 0.3918, 0.0504], ["Co", "4a", 0, 0.3142, 0.579], ["O", "4a", 0, 0.2841, 0.2483], ["O", "4a", 0, 0.4589, 0.7486], ["O", "8b", 0.1567, 0.2368, 0.766], ["O", "8b", 0.1606, 0.017, 0.2767]], "relaxed_in": "r²SCAN+U (U = 2.3 eV on Co)", "starting_structure": "a calculated one from the Alexandria database"}, "ground_state": {"method": "r²SCAN+U", "program": "dft", "energy_above_hull_meV_per_atom": 28, "magnetic_order": "ferromagnetic"}, "notes_on_the_results": {"notes": ["Those differ slightly, which adds to the error of any difference between the runs, and can by itself fail a check.", "No polarisation or barrier is given. The reference is a non-polar structure halfway to the reversed crystal, but it came out with no gap, or one under 0.15 eV, which in a magnet may be a failing of the calculation. Each atom is taken straight to a nearby place of its kind in the reversed copy, so routes on which a group turns far, and most on which layers slide, aren't tried.", "Relaxed with its symmetry held, the reference has space group P2_1/m, and came out 165 meV per atom above the crystal.", "With its own axes and origin, it has a = 6.745 Å, b = 5.421 Å, c = 7.394 Å and beta = 107.6°, with Y at 2e (0.0801, 0.25, 0.2494), Y at 2e (0.6237, 0.25, 0.4177), Y at 2e (0.6395, 0.25, 0.9026), Co at 2e (0.1546, 0.25, 0.6836), O at 2a (0, 0, 0), O at 2c (0, 0, 0.5), O at 4f (0.3241, 0.0035, 0.8228) and O at 4f (0.3459, 0.0008, 0.3313).", "Another reference, in space group C2/c, lies 174 meV per atom above the crystal. It gives no polarisation, since a point on the way to it couldn't be calculated.", "Another reference, in space group C2/c, lies 194 meV per atom above the crystal. It gives no polarisation, since a point on the way to it couldn't be calculated.", "The lowest reference did relax, but we give no depth for the polar well where a calculation on its route failed or is in doubt.", "With a U this crystal's electrons have several states, which weren't searched again in the reference. That could therefore lie lower, so its energy, the well's depth and the field aren't given as values. Where a reference slides back into the crystal, it is relaxed again from a symmetric filling of the orbitals, which can leave it tens of meV per atom too high."]}, "run_times": {"this_property": ["r²SCAN+U relaxation, 6 runs (20 atoms, spin-polarised): from 10 s (36 k-points, 2 steps) to 1.8 min (40 k-points, 23 steps) on 16 vCPUs (AMD EPYC), summing to 5.3 min.", "r²SCAN+U single point, 3 runs (20 atoms, spin-polarised): from 17 s (150 k-points) to 53 s (350 k-points) on 16 vCPUs (AMD EPYC), summing to 2.0 min.", "r²SCAN+U single point with band energies, 5 runs (20 atoms, spin-polarised): from 24 s (150 k-points, bands at 15 k-points) to 80 s (180 k-points, bands at 131 k-points) on 16 vCPUs (AMD EPYC), summing to 3.5 min.", "r²SCAN+U single point with Berry-phase polarisation, with its SCF unconverged, 7 runs (20 atoms, 80 k-points, spin-polarised): 1.9 to 4.8 min each on 16 vCPUs (AMD EPYC), summing to 21 min.", "r²SCAN+U single point with Berry-phase polarisation, 11 runs (20 atoms, 80 k-points, spin-polarised): 90 s to 4.6 min each on 16 vCPUs (AMD EPYC), summing to 29 min.", "r²SCAN+U single point with Berry-phase polarisation (20 atoms, 80 k-points, spin-polarised): 44 s on 4 vCPUs (Intel Xeon).", "r²SCAN+U single point with Berry-phase polarisation, 5 runs (20 atoms, 80 k-points, spin-polarised): 13 to 23 s each on 16 vCPUs (AMD EPYC), summing to 93 s.", "Together these used 17 vCPU-hours."]}}